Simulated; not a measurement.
{"formula": "SrV2O6", "space_group": "C2/m", "property": "point defect", "of": {"defect": "interstitial Sr"}, "method": {"name": "r²SCAN supercell at one k-point, searched from several starting structures in PBEsol, relaxed in VASP, given its energies by single points in our DFT code, corrected for its size, and set against HSE06's band edges", "program": "VASP 6.6.1 for the supercells' structures, with our DFT code for their energies, our DFT code for the band edges and the permittivity, and pydefect 0.10.1 for the correction", "known_error": "This sort of defect wasn't checked systematically, but donors' levels deeper than 0.1 eV were 0.4 eV from measured ones on average, and anion vacancies' 0.6 eV; formation energies were 0.5 eV off for Schottky and Frenkel pairs, nearly all in halides, and a like calculation of neutral oxygen vacancies was 0.8 eV off. All those tests but the oxygen vacancies' had VASP's energies for the supercells, and not our DFT code's. The cells weren't relaxed again in our DFT code, which would usually change the energies only slightly. A capture's relaxation and emission peak are more sensitive to that."}, "notes": ["Charges from +2 to 0 were calculated, in a supercell of 72 atoms whose images lie 9.8 Å apart. There, at one mean-value k-point, away from Γ, VASP relaxed six defect structures with PBEsol, and then, with r²SCAN, the best at each charge that the defect held. A relaxation stops, often at its first step in the second functional, once it is predicted to gain under 4 meV more in the first or 8 meV in the second, and that gain is counted. One that runs out of steps may have up to 50 meV left. The size correction (after Kumagai and Oba) uses a static permittivity of 9 to 32 by axis.", "Only its likeliest places were calculated, so a lower one may have been missed. Only the nearest neighbours are listed, so longer bonds may be left out. In such a compound of V, HSE06's gap may be too wide as well as too narrow, and the levels' depths err with it. The edges' error also passes into the formation energies of charged states, and of those with a shallow or localised carrier.", "The remaining notes are on the crystal's structure and ground state.", "In our tests on thirteen oxides of pentavalent V, the gap in r²SCAN was from 13% narrower than the measured one to 30% wider, and more often wider."], "caution": "Some of these results are doubtful; see the notes after them.", "structure": {"cell": {"a": 9.298, "b": 3.635, "c": 7.397, "beta": 109.35}, "sites": [["Sr", "2a", 0, 0, 0], ["V", "4i", 0.1858, 0, 0.6307], ["O", "4i", 0.0244, 0, 0.6794], ["O", "4i", 0.3019, 0, 0.4355], ["O", "4i", 0.3184, 0, 0.8488]], "relaxed_in": "r²SCAN", "starting_structure": "a calculated one from the Alexandria database"}, "values": {"host_band_gap_eV": 4.0, "stable_charges": [2, 1, 0], "further_charges_may_be_stable": true, "transition_levels": [{"charges": "+2/+1", "above_valence_band_eV": 3.08, "below_conduction_band_eV": 0.92, "kind": "electron localised at the defect"}, {"charges": "+1/0", "above_valence_band_eV": null, "below_conduction_band_eV": null}], "formation_energy_with_fermi_level_at_valence_band_top_eV": {"+2": -2.0, "+1": 1.07, "0": null}, "formation_energy_with_fermi_level_in_mid_gap_eV": 1.99, "growth_for_these_energies": {"favours_the_defect": "most", "chemical_potentials_from_elements_at_0_K_eV": {"Sr": -6.74}, "in_equilibrium_with": ["the phases into which the crystal would decompose, in its place", "solid V₂O₅ from our own calculations", "solid SrV₆O₁₅ from the Materials Project"]}, "opposite_growth": {"chemical_potentials_from_elements_at_0_K_eV": {"Sr": -6.91}, "in_equilibrium_with": ["the phases into which the crystal would decompose, in its place", "O₂ gas at 1000 K and 1 bar", "solid V₂O₅ from our own calculations", "solid Sr₂V₂O₇"], "adds_to_formation_energy_eV": 0.17}, "unpaired_electrons": {"+2": 0, "+1": 1}, "capture_of_a_carrier": {"charge_before": 1, "captures": "hole", "zero_phonon_line_eV": 3.08, "relaxation_energy_eV": 0.84, "mean_phonon_energy_meV": 82, "huang_rhys_factor": 10.3, "classical_barrier_to_nonradiative_capture_eV": 1.48, "emission_peak_if_radiative_eV": 2.24, "emission_width_at_300_K_eV": 0.64}}, "ground_state": {"method": "r²SCAN", "program": "our DFT code", "energy_above_hull_meV_per_atom": 33, "magnetic_order": "none"}, "notes_on_the_results": {"notes": ["The perfect crystal gains by a distortion that a defect or a carrier set off in another calculation, so it is probably unstable at 0 K, and these numbers are for the undistorted form.", "Aligned by the mean electrostatic potential, HSE06's valence-band top lies 0.67 eV below r²SCAN's, and its conduction-band bottom 0.52 eV above r²SCAN's, whose gap is 2.80 eV with the supercell's settings. Unless it is said below, a deep level stays put while those edges move, so its depth changes by that edge's shift.", "The formation energies and levels are from single points in our DFT code with r²SCAN, at the same k-point, on the structures that VASP relaxed: the perfect cell's and the defect's at a charge of +2, and also as the trapped electron distorts it. The elements' energies are our DFT code's too, as the chemical potentials are. The structures, the spins, the orbitals that decide which states count, the band masses and the relaxation that follows a capture are VASP's. So are r²SCAN's own gap and band edges above, and the energy by which the perfect crystal traps a carrier, which therefore compares only roughly with the energies here.", "At the level (+2/+1) the electron is localised on a single V (one with 5 O neighbours). Its energy is taken from the orbital that it fills, in the distorted cell with that orbital empty, since r²SCAN would spread it out, and moves with the conduction-band bottom from r²SCAN to HSE06. The level (+1/0) isn't given: a further electron may well be held like the one before it, but this method can't show how deeply. It isn't known whether the defect can turn negative.", "At a charge of +2, it has 7 O at 2.32 to 2.74 Å, and 3 Sr atoms have moved 0.6 to 0.7 Å away from it. At a charge of +1 the defect has the localised electron. 77% of its orbital is on one V, with 9% on one O nearby. The V's 5 bonds to O, of 1.66 to 2.01 Å, change by between −0.01 and +0.08 Å.", "These energies put the crystal 29 meV per atom above its competing phases of other formulas, which is within the functional's error, so it is taken as level with them, which narrows the chemical potentials' range or fixes them. From its element at 0 K, whatever else that would form, it costs 6.74 eV less.", "At a charge of +1 the defect can capture a hole from the valence-band top, which frees 3.08 eV. The atoms then move, by 2.0 amu^½ Å in mass-weighted distance, and give 0.84 eV to phonons, so the emission peaks at 2.24 eV. Of that relaxation, 0.33 eV is the correction for the cell's size, mostly for the ions' polarisation beyond it. The motion and its forces are only those within the cell. By the forces that set off that motion, the phonons' mean energy is 82 meV, and so the Huang–Rhys factor is 10. That makes the band 0.62 eV wide at half its height in the cold, and 0.64 eV at 300 K. The two states' parabolas cross 1.5 eV up, which is the classical barrier to capture without light. Any error in HSE06's gap passes into these energies. Stiff modes rule the phonons' mean energy, so the Huang–Rhys factor is a lower bound. The hole is taken from its band's edge, though by this method it first traps itself in this crystal, by 0.70 eV, which would lower the zero-phonon line by as much. In our tests in GaN, this method's emission peaks were 0.15 to 0.9 eV too low.", "By this method an electron also traps itself in the perfect crystal, by 0.62 eV, so no more than the rest of its depth binds it to the defect.", "These numbers aren't settled, and are only for information. With the Fermi level at the valence-band top, the formation energy came out at 4.99 eV or less at a charge of 0. A bound isn't a run's energy, but that of the next charge with a weakly bound carrier added.", "O₂ is taken as no richer than at 1000 K and 1 bar, and all else is at 0 K. With the Fermi level less than 1.00 eV above the valence-band top its energy is below zero, so it would form until it had pushed the Fermi level back.", "The remaining notes are on the crystal's structure and ground state.", "The crystal lies 33 meV per atom above another structure of this formula, a measured one (COD 1540209) in space group Pnma."]}, "run_times": {"this_property": ["Our DFT code, r²SCAN single point (9 atoms, 100 k-points): 10 s on 4 vCPUs (Intel Xeon).", "Our DFT code, HSE06 single point with band energies (9 atoms, 100 k-points, bands at 2 k-points): 44 s on 16 vCPUs (AMD EPYC).", "Our DFT code, r²SCAN single point with band energies (9 atoms, 192 k-points, bands at 4 k-points): 12 s on 4 vCPUs (Intel Xeon).", "Our DFT code, r²SCAN DFPT Γ-point phonons, permittivity and Born charges with their ground state (9 atoms, 120 k-points, further k-points of its own for the field's response): 17 s on 16 vCPUs (AMD EPYC).", "pydefect, finite-size charge corrections, 13 runs: 2 to 4 s each on 4 vCPUs, summing to 37 s.", "Our DFT code, r²SCAN single point, 3 runs (1 k-point): from 34 s (72 atoms) to 41 s (73 atoms, charged cell) on 4 vCPUs (Intel Xeon), summing to 1.9 min.", "Our DFT code, r²SCAN single point with band energies (9 atoms, 192 k-points, bands at 18 k-points): 16 s on 4 vCPUs (Intel Xeon).", "Its runs, timed or not, include those on the perfect crystal, and any on an element, but not those behind its hull of competing phases."]}}